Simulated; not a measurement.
{"formula": "ZnGaAlTe4", "space_group": "I-4", "property": "Raman spectrum", "method": {"name": "harmonic modes at Γ, from force constants by displacements in r²SCAN+rVV10, and Born charges and Raman tensors by perturbation theory in r²SCAN, with Placzek's formula for a powder's areas at 532 nm and 300 K, off resonance", "program": "The DFT code, with our own scripts for the modes, their symmetries and their areas", "known_error": "In our tests on 40 insulators, half of 110 measured Raman lines were met within 1.4%, and nine in ten within 7%; the line of largest area was the one that is measured strongest in 8 of 10 crystals (whose spectra we took from memory), and no efficiency was set against a measured one."}, "notes": ["Strongest means of largest area. Widths aren't calculated, and a narrow line may stand taller.", "Only a few kinds of bond are examined in naming a mode's motion, so it may also stretch others.", "Stability away from Γ wasn't calculated.", "The values leave out spin–orbit coupling.", "The remaining notes are on the crystal's structure and ground state.", "The gap in r²SCAN+rVV10 is typically 20 to 30% too narrow, by our tests.", "With spin–orbit coupling a gap in r²SCAN+rVV10 is usually too narrow, so it needn't be nearer the real one than the gap without."], "caution": "Some of these results are doubtful; see the notes after them.", "values": {"lines_allowed_by_symmetry": 13, "strongest_line_cm-1": 107, "strongest_line_percent_of_area": 43, "strongest_line_efficiency_1e-9_per_cm_per_sr": 5700, "total_efficiency_1e-9_per_cm_per_sr": 13000, "lines": [{"frequency_cm-1": 63, "symmetry": "E", "area_percent_of_strongest": 53, "kinetic_energy_and_motion": "Te 77%"}, {"frequency_cm-1": 75, "symmetry": "B", "area_percent_of_strongest": 4, "kinetic_energy_and_motion": "Te 51%, Zn 28%, Ga 21%"}, {"frequency_cm-1": 83, "symmetry": "E", "area_percent_of_strongest": 18, "kinetic_energy_and_motion": "Te 72%"}, {"frequency_cm-1": 103, "symmetry": "B", "area_percent_of_strongest": 7, "kinetic_energy_and_motion": "Te 92%"}, {"frequency_cm-1": 107, "symmetry": "A", "area_percent_of_strongest": 100, "kinetic_energy_and_motion": "Te 100%"}, {"frequency_cm-1": 132, "symmetry": "A", "area_percent_of_strongest": 28, "kinetic_energy_and_motion": "Te 100%"}, {"frequency_cm-1": 147, "symmetry": "A", "area_percent_of_strongest": 12, "kinetic_energy_and_motion": "Te 100%"}, {"frequency_cm-1": 165, "symmetry": "E", "area_percent_of_strongest": 3, "kinetic_energy_and_motion": "Zn 66%, Te 33%"}, {"frequency_cm-1": 182, "symmetry": "B", "area_percent_of_strongest": 2, "kinetic_energy_and_motion": "Zn 58%, Te 42%"}, {"frequency_cm-1": 197, "symmetry": "E", "area_percent_of_strongest": 6, "kinetic_energy_and_motion": "Ga 68%, Te 31%; stretches Ga–Te"}, {"frequency_cm-1": 213, "symmetry": "B", "area_percent_of_strongest": "<1", "kinetic_energy_and_motion": "Ga 65%, Te 30%; stretches Ga–Te"}, {"frequency_cm-1": 284, "symmetry": "B", "area_percent_of_strongest": "<1", "kinetic_energy_and_motion": "Al 86%; stretches Al–Te"}, {"frequency_cm-1": 317, "symmetry": "E", "area_percent_of_strongest": 2, "kinetic_energy_and_motion": "Al 88%; stretches Al–Te"}], "optical_modes_by_where_symmetry_allows_them": {"Raman": "3A", "Raman and infrared": "5B + 5E"}, "mean_electronic_permittivity": 8.27}, "structure": {"cell": {"a": 5.988, "c": 11.8}, "sites": [["Zn", "2a", 0, 0, 0], ["Ga", "2b", 0, 0, 0.5], ["Al", "2c", 0, 0.5, 0.25], ["Te", "8g", 0.2336, 0.2634, 0.6335]], "relaxed_in": "r²SCAN+rVV10", "starting_structure": "a calculated one, made by putting other elements into a structure from the Materials Project or the Crystallography Open Database and relaxing it with the learned potential PET-OMat"}, "ground_state": {"method": "r²SCAN+rVV10", "program": "dft", "energy_above_hull_meV_per_atom": 1, "magnetic_order": "none"}, "notes_on_the_results": {"notes": ["In the vibration at 107 cm⁻¹, with the largest move of an atom taken as 0.1 Å, the first-order changes of length include +0.04 Å for Al–Te (2.63 Å long), +0.03 Å for Ga–Te (2.63 Å long) and +0.04 Å for Zn–Te (2.65 Å long).", "With a least direct gap of only 1.61 eV in r²SCAN+rVV10, the Raman strengths are rough, and in our test a gap of 1.2 eV gave ZnO the wrong strongest line. They grow fast as a gap narrows, so any error in the gap shows in them, and a laser of 2.33 eV that is near the real gap, or above it, gives other strengths, by resonance.", "Polar modes are given at their transverse frequencies, with only the Raman area that is scattered within about 15 cm⁻¹ of those. Their longitudinal and oblique waves scatter at other frequencies, up to 327 cm⁻¹, and are left out of the lines, the total and the shares."]}, "run_times": {"this_property": ["r²SCAN+rVV10 finite-difference Γ-point phonons with their ground state (7 atoms, 75 k-points): 22 s on 16 vCPUs (AMD EPYC).", "r²SCAN DFPT permittivity and Born charges with their ground state (7 atoms, 75 k-points, 7×7×7 k-mesh for the density and further k-points of its own for the field's response): 31 s on 16 vCPUs (AMD EPYC).", "r²SCAN DFPT Raman tensors and χ⁽²⁾ with their ground state (7 atoms, 4×4×4 k-mesh, 9×9×9 k-mesh for the density and further k-points of its own for the field's response): 12 min on 16 vCPUs (AMD EPYC).", "Together these used 3.4 vCPU-hours."]}}